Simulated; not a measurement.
{"formula": "ScMgAl", "space_group": "P6_3/mmc", "property": "Bader charges", "method": {"name": "r²SCAN, with Bader's analysis of the density", "program": "our DFT code", "known_error": "In our tests on over 100 crystals, our DFT code's and VASP's mean charges of an element differed by 0.01 e in the median, and by about 0.3 e at most, in perchlorates, where our DFT code's match a calculation with all the electrons."}, "notes": ["A Bader charge is not an oxidation state: in a salt it's usually smaller, and in an alloy it also counts how the atoms share the space.", "Our own script averages the atoms' charges, and gives any maximum of the density on a bond between two like atoms of a non-metal or metalloid to those atoms.", "Electrons between the atoms, as in an electride, count as an atom's unless the density has a maximum there."], "values": {"mean_charges_e": {"Sc": 1.23, "Mg": 1.44, "Al": -2.67}, "mean_basin_volumes_Å3": {"Sc": 13.7, "Mg": 7.2, "Al": 39.2}}, "structure": {"cell": {"a": 4.853, "c": 5.902}, "sites": [["Sc", "2c", "1/3", "2/3", 0.25], ["Mg", "2a", 0, 0, 0], ["Al", "2d", "1/3", "2/3", 0.75]], "relaxed_in": "r²SCAN", "starting_structure": "a calculated one from the Alexandria database"}, "ground_state": {"method": "r²SCAN", "program": "our DFT code", "energy_above_hull_meV_per_atom": 34, "magnetic_order": "none"}, "run_times": {"this_property": ["Our DFT code, r²SCAN single point with Bader charges (6 atoms, 900 k-points): 13 s on 4 vCPUs (Intel Xeon)."]}}